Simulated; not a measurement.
{"formula": "Ba2PaNpO6", "space_group": "Fm-3m", "property": "magnetic ground state among collinear orders", "method": {"name": "r²SCAN", "program": "dft", "known_error": "On compounds of Ce, Yb and the actinides in our tests, it told rightly whether a magnet has a net moment or is an antiferromagnet in 29 of 41, and gave moments to 30 of 43 that have no magnetic order."}, "notes": ["The moments are spins alone, and a site's is that within a sphere whose radius is about 0.4 of its atom's shortest bond.", "The values with spin–orbit coupling rest on a further run, with no atom moved and the spins started along c. All the others leave it out. A small change in an actinide's spin doesn't show that the coupling matters little.", "The polarisation is averaged over about 0.1 eV.", "Few compounds of Pa have been made, so a missing competing phase is likelier than usual.", "A partly filled 5f shell has several states in r²SCAN, and a calculation can end in one that is up to 0.1 eV per atom above the lowest, with another gap and another ranking of the magnetic orders.", "The moments on protactinium and neptunium are the spins alone, without the orbital moment, which opposes the spin and is usually as large or larger. The real moments on protactinium and neptunium, and their order, may be quite different, or they may vanish.", "r²SCAN can give a metal moments that are too large, or that the real one lacks, and can choose the wrong order."], "caution": "Some of these results are doubtful; see the notes after them.", "structure": {"cell": {"a": 8.922}, "sites": [["Ba", "8c", 0.25, 0.25, 0.25], ["Pa", "4a", 0, 0, 0], ["Np", "4b", 0.5, 0.5, 0.5], ["O", "24e", 0.25, 0, 0]], "relaxed_in": "r²SCAN", "starting_structure": "a guess, made by putting other elements into another crystal's structure, and relaxing or resizing it with learned potentials"}, "values": {"magnetic_order": "ferromagnetic", "kind_of_order_is_decided_in_this_method": false, "net_moment_μB_per_formula_unit": 4.0, "magnetisation_T": 0.26, "site_moments_μB": {"Pa": 0.62, "Np": 2.67}, "spin_polarisation_at_fermi_level_percent": 100, "whole_band_gap_of_the_insulating_spin_eV": 4.24, "with_spin_orbit": {"sizes_of_spin_moments_μB": {"Pa": 0.58, "Np": 2.51}, "net_spin_moment_μB_per_formula_unit": 3.81}, "without_it_on_the_same_k_points": {"sizes_of_spin_moments_μB": {"Pa": 0.62, "Np": 2.67}, "net_spin_moment_μB_per_formula_unit": 4.0}, "list_of_orders": [{"order": "parallel spins", "energy_meV_per_magnetic_atom": 0}, {"order": "spins opposed in 2/3 of the Np–Pa pairs at 4.46 Å and 2/3 of the Pa–Pa pairs at 6.31 Å", "energy_meV_per_magnetic_atom": 0.1}, {"order": "spins opposed in 7/12 of the Np–Pa pairs at 4.46 Å and 5/12 of the Pa–Pa pairs at 6.31 Å", "energy_meV_per_magnetic_atom": 2.1}, {"order": "Np opposed to Pa (spins opposed in all of the Np–Pa pairs at 4.46 Å and none of the Pa–Pa pairs at 6.31 Å)", "energy_meV_per_magnetic_atom": 6.5}]}, "ground_state": {"method": "r²SCAN", "program": "dft", "energy_above_hull_meV_per_atom": 48}, "notes_on_the_results": {"notes": ["By their coarse meshes of k-points, the list's energies can be several meV off.", "The magnetic order is undecided, since the lowest states are too close to rank with confidence. One of them has opposed spins and no net moment, and the values are for another. The pairs that O bridges at over 140° are Np–O–Pa at 4.46 Å (180°).", "This is the lowest state found from 12 collinear starts. The list's distances and energies, per Pa or Np atom, are from rougher runs with fewer k-points, on the structure relaxed from parallel spins. With the full k-points, and relaxed only where that promised a gain, the best other state lies 0.3 meV per Pa or Np atom higher. The list leaves out further states, from +2.1 up.", "It is a half-metal, with its gap in the minority spin. r²SCAN puts the filled 5f levels of protactinium and neptunium too high and the empty ones too low, which can close a gap, and then makes its magnetic order and spin polarisation unreliable. Such salts are usually insulators, so the real crystal may well have a gap."]}}